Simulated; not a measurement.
{"material": "amorphous Sb₂₆Ge₈S₆₆", "nominal_atomic_percent": {"Ge": 8.0, "S": 66.0, "Sb": 26.0}, "how_its_cells_were_made": "A learned potential (a NEP) cooled 6 melts of about 100 atoms (starting temperature 1200 K) at 0.7 K/ps, under 0.3 GPa, and another, PET-MAD, annealed them. VASP, in r²SCAN+rVV10 without spin, then relaxed each glass's atoms and volume at 0 K. The melts were cooled under a load, which was chosen to bring six trial glasses near their measured densities. So fast a quench leaves more disorder than a real glass has, and the composition may really crystallise or unmix.", "cell": "Number 2 of 6. One cell's values scatter about the glass's.", "atoms_in_the_cell": {"Ge": 8, "S": 66, "Sb": 26}, "structure": {"method": "A learned potential's quench, last relaxed in r²SCAN+rVV10 by our DFT code.", "cubic_cell_side_angstrom": 14.019, "positions_angstrom": {"Ge": [[12.33, 2.28, 5.87], [6.49, 13.7, 6.98], [10.83, 2.66, 8.91], [1.11, 11.25, 1.04], [2.95, 2.55, 11.74], [9.24, 9.72, 1.34], [2.89, 4.84, 3.99], [4.8, 5.87, 6.85]], "S": [[1.98, 7.28, 13.87], [0.88, 10.84, 12.9], [4.86, 9.28, 4.35], [11.26, 0.78, 0.38], [10.03, 1.6, 10.72], [8.23, 13.61, 8.34], [11.13, 4.22, 5.65], [0.49, 2.75, 6.14], [10.71, 8.24, 0.71], [8.91, 3.43, 8.06], [10.52, 12.1, 5.63], [12.34, 1.09, 4.03], [2.93, 6.28, 5.68], [1.74, 2.82, 9.87], [0.09, 9.59, 2.25], [5.13, 2.11, 1.45], [0.83, 5.18, 3.27], [0.09, 13.14, 1.54], [6.42, 5.6, 5.38], [1.94, 12.97, 9.5], [7.56, 8.65, 6.68], [5.91, 7.88, 11.37], [0.49, 13.19, 6.09], [7.86, 10.09, 13.6], [6.89, 11.97, 5.66], [4.65, 1.17, 11.44], [12.2, 6.9, 3.51], [11.54, 4.7, 0.91], [0.94, 6.4, 8.58], [7.57, 4.19, 11.56], [12.64, 10.65, 3.22], [2.79, 10.34, 6.93], [3.66, 2.84, 4.48], [8.26, 1.14, 2.53], [0.12, 8.39, 5.66], [6.24, 1.65, 6.01], [5.33, 8.23, 0.81], [10.68, 4.74, 13.08], [3.26, 11.2, 1.5], [9.23, 8.77, 10.55], [4.6, 4.15, 8.24], [13.02, 11.76, 9.85], [3.75, 4.46, 12.55], [11.38, 11.94, 8.72], [9.56, 11.83, 2.03], [12.45, 4.11, 9.16], [11.45, 1.05, 7.49], [12.71, 8.22, 11.01], [6.36, 13.16, 13.89], [12.05, 11.56, 6.72], [3.71, 12.97, 4.77], [7.86, 6.02, 8.83], [9.95, 3.92, 4.0], [0.11, 5.21, 12.1], [6.59, 10.69, 9.21], [11.61, 11.54, 13.06], [4.76, 13.45, 8.34], [11.53, 7.47, 7.85], [4.26, 11.77, 11.49], [2.26, 9.16, 10.3], [4.57, 7.67, 8.17], [1.43, 1.91, 13.21], [8.11, 8.85, 3.08], [4.16, 5.34, 2.25], [7.8, 4.7, 1.02], [0.06, 13.59, 9.53]], "Sb": [[3.24, 7.63, 1.93], [2.82, 10.65, 4.36], [6.88, 3.18, 2.82], [8.36, 11.23, 7.5], [13.06, 13.51, 13.3], [6.95, 8.3, 9.17], [3.16, 9.84, 12.56], [10.01, 6.1, 2.31], [6.05, 10.03, 2.34], [8.81, 3.14, 13.39], [6.11, 13.98, 2.16], [7.76, 2.32, 9.95], [2.74, 12.68, 7.05], [8.08, 7.85, 12.6], [1.71, 4.74, 13.92], [13.72, 2.95, 11.26], [11.88, 8.97, 4.88], [2.82, 6.81, 10.06], [13.66, 5.89, 5.36], [10.93, 6.81, 10.16], [13.67, 8.53, 8.72], [9.74, 12.93, 13.82], [4.03, 13.51, 13.17], [8.5, 6.4, 6.49], [3.97, 2.19, 6.86], [0.78, 0.97, 4.4]]}}, "density": {"method": "The volume that VASP's r²SCAN+rVV10 gave after the learned potential's quench.", "known_error": "It was about 4% under the measured density in 32 chalcogenide glasses and films.", "g_per_cm3": 3.53}, "thermal_conductivity": {"method": "Calculated by the harmonic theory of Allen and Feldman, in r²SCAN+rVV10 without spin, by our plane-wave PAW DFT code. That relaxed the cell's atoms again at its volume, to 0.003 eV/Å, and found its force constants by perturbation theory, at 300 eV and Γ. They were interpolated to 4×4×4 wavevectors. The long-ranged forces of the Born charges are left out in this cell, where the filled and empty levels at that k-point, which may be a defect's, lie within 0.5 eV, and the levels there are smeared by 0.05 eV. A mode's diffusivity sums its couplings to the others by the heat flux, and we gave that sum's delta function a Gaussian's standard deviation of 0.51 meV, which is four spacings of the lower half of the modes. The modes have Bose–Einstein statistics, and the structure is frozen at every temperature. Anharmonicity, the long free paths of sound waves, any electrons' heat and a film's interfaces are left out.", "known_error": "It usually reads low, and it failed its check on changes. For about 35 chalcogenide glasses and films at room temperature, it gave a median of about 0.75 of the measured value, and 0.6 to 1.15 for eight in ten. Most bulk selenides read about 0.7, as did Ge₂Sb₂Te₅, the best-measured film, while one laboratory's films and two Te-rich glasses mostly read high. It followed the changes among bulk Ge–Ga–Se glasses, but among like tellurides it did worse than assuming none. Other temperatures are unchecked, and many such glasses soften or crystallise below 600 K.", "cautions": ["Some of these results are doubtful; see the notes after them."], "at_300_k_w_per_m_k": 0.183, "along_x_y_and_z_at_300_k_w_per_m_k": [0.193, 0.19, 0.165], "by_temperature_w_per_m_k": {"100 K": 0.156, "150 K": 0.17, "200 K": 0.177, "250 K": 0.18, "300 K": 0.183, "400 K": 0.185, "500 K": 0.186, "600 K": 0.187}, "notes_on_the_results": {"cautions": ["In this cell, some interpolated modes away from Γ are imaginary, and are left out."]}}, "run_times": ["r²SCAN+rVV10 relaxation, perturbation theory and Allen–Feldman sums in our DFT code (100 atoms): 592 s on 16 vCPUs (AMD EPYC)."]}